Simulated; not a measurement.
{"formula": "RhSb3", "space_group": "Im-3", "property": "a calculation that gave no result", "of": "the paramagnet's gap, local moment and mass enhancement, from its frontier d bands alone", "method": {"name": "DMFT on the frontier bands, starting from the crystal as relaxed in r²SCAN", "program": "Quantum ESPRESSO 7.5", "settings": {"bands": "r2scan", "kelvin": 600}, "in_general": "Dynamical mean-field theory, by quantum Monte Carlo without magnetic order, on only the r²SCAN d bands at the Fermi level, which must stand apart. U and J come from the constrained RPA, raised by 15% (PBEsol's by 30%) where only some d orbitals count. Only density–density terms are kept. Correlations between atoms, spin–orbit coupling and other bands, which may narrow a gap, are left out. Quantum ESPRESSO gives the bands, our DFT code U and J, w2dynamics the impurity's solution, and TRIQS the lattice sums. Our own scripts choose the bands, run the loop, fit the self-energy, and derive gaps, masses and γ."}, "notes": ["Its times may leave out other runs that it had begun."], "structure": {"cell": {"a": 9.312}, "sites": [["Rh", "8c", 0.25, 0.25, 0.25], ["Sb", "24g", 0, 0.1543, 0.3397]], "relaxed_in": "r²SCAN", "starting_structure": "a measured one from the Crystallography Open Database"}, "notes_on_the_results": {"notes": ["In r²SCAN without spin, other bands cross Rh's d bands or pass the Fermi level beside them, and this tool doesn't disentangle bands, so neither some of the d orbitals nor all five can be treated alone. Its states at the Fermi level are mostly of three d orbitals. Bands from beneath, with little of Rh's d character, cross or mix with their bands in 100% of the zone, about 1.1 eV below the Fermi level. Bands from above, with little of Rh's d character, cross or mix with their bands in 98% of the zone, about 0.5 eV above the Fermi level."]}, "run_times": {"this_calculation": ["Quantum ESPRESSO, r²SCAN ground state and orbital-projected bands, 2 runs (16 atoms): 9.6 to 12 min each on 16 vCPUs (AMD EPYC)."]}}